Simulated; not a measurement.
{"material": "amorphous Si₇₀Ge₂₀Sr₁₀ oxide", "nominal_atomic_percent": {"Ge": 6.9, "O": 65.52, "Si": 24.14, "Sr": 3.45}, "how_its_cells_were_made": "The learned potential PET-MAD-S 1.6 cooled 6 melts of about 100 atoms (starting temperature 4000 to 4400 K) at 88 to 98 K/ps, with its pressure corrected to DFT's, to 45% of their starting temperature, and then to 300 K in a few ps. VASP, in r²SCAN+rVV10 without spin, then relaxed each glass's atoms and volume at 0 K. Springs kept the hot anions from pairing. So fast a quench leaves more disorder than a real glass has, and the composition may really crystallise or unmix.", "cell": "Number 2 of 6. One cell's values scatter about the glass's.", "atoms_in_the_cell": {"Ge": 7, "O": 66, "Si": 24, "Sr": 4}, "structure": {"method": "A learned potential's quench, last relaxed in r²SCAN+rVV10 by our DFT code.", "cubic_cell_side_angstrom": 11.49, "positions_angstrom": {"Ge": [[9.26, 0.2, 4.19], [0.57, 5.57, 2.69], [2.64, 4.52, 0.49], [4.13, 7.22, 1.09], [3.7, 4.92, 6.39], [9.43, 6.99, 2.8], [5.39, 3.75, 11.03]], "O": [[1.53, 1.78, 6.31], [5.94, 7.29, 1.43], [6.0, 2.22, 10.5], [3.53, 5.91, 0.04], [9.57, 1.88, 4.42], [3.98, 3.36, 0.51], [4.24, 9.53, 8.87], [5.13, 5.57, 7.12], [1.43, 2.16, 8.86], [1.53, 4.4, 1.83], [6.44, 9.97, 1.82], [4.93, 9.89, 5.5], [6.63, 11.19, 10.43], [6.24, 0.98, 1.3], [7.25, 3.25, 4.46], [4.21, 0.41, 11.24], [1.59, 4.0, 10.67], [1.74, 9.08, 8.17], [8.32, 8.2, 2.15], [0.46, 4.08, 7.4], [10.87, 9.51, 1.37], [8.9, 6.17, 4.28], [0.7, 7.73, 10.31], [1.71, 1.4, 11.41], [2.19, 10.69, 10.12], [10.68, 10.93, 3.55], [10.87, 6.51, 1.78], [10.47, 8.23, 3.73], [3.93, 9.71, 3.1], [8.25, 1.94, 6.66], [8.45, 5.62, 1.86], [3.1, 3.62, 7.37], [2.66, 8.14, 1.47], [5.74, 7.28, 9.07], [6.14, 8.3, 3.79], [11.05, 4.68, 3.81], [1.58, 10.63, 5.62], [7.47, 5.51, 8.27], [8.28, 0.11, 2.69], [8.12, 11.29, 8.23], [10.9, 6.14, 6.03], [9.4, 4.07, 5.83], [6.16, 0.41, 6.51], [4.19, 4.84, 4.66], [10.13, 5.76, 8.52], [8.5, 11.0, 5.61], [0.98, 6.68, 7.89], [1.67, 6.54, 3.61], [10.97, 2.34, 10.65], [2.93, 0.01, 7.7], [4.02, 6.16, 2.66], [2.34, 10.82, 1.3], [8.95, 3.42, 0.35], [4.5, 8.35, 11.19], [3.73, 7.69, 4.75], [2.44, 5.96, 5.8], [3.76, 0.77, 5.36], [8.72, 1.2, 10.45], [9.13, 10.19, 10.53], [6.56, 4.51, 0.61], [1.27, 9.4, 3.24], [8.98, 3.53, 9.2], [3.15, 7.17, 9.17], [8.58, 5.71, 10.65], [5.91, 0.22, 3.86], [5.28, 4.69, 9.59]], "Si": [[11.39, 5.59, 7.48], [8.16, 4.85, 0.52], [8.15, 11.24, 9.85], [2.55, 9.52, 2.25], [2.66, 0.06, 11.39], [8.5, 2.81, 5.3], [6.67, 11.44, 2.47], [1.6, 7.66, 9.05], [5.87, 5.77, 8.53], [2.79, 10.24, 8.67], [4.43, 8.09, 9.62], [3.23, 6.19, 4.15], [6.71, 8.44, 2.25], [5.17, 11.49, 5.31], [1.09, 2.5, 10.39], [8.78, 5.13, 9.1], [9.39, 2.65, 10.48], [2.37, 0.36, 6.18], [1.62, 2.92, 7.44], [11.16, 9.47, 2.93], [4.69, 8.88, 4.28], [5.76, 0.79, 11.24], [7.75, 0.41, 6.78], [10.06, 5.24, 4.97]], "Sr": [[10.21, 0.15, 0.81], [1.24, 8.29, 5.67], [6.3, 5.05, 3.32], [10.1, 8.03, 11.13]]}}, "density": {"method": "The volume that VASP's r²SCAN+rVV10 gave after the learned potential's quench.", "known_error": "It was 4% from the measured density (root mean square) in 45 oxide glasses and dense films.", "g_per_cm3": 2.83}, "thermal_conductivity": {"method": "Calculated by the harmonic theory of Allen and Feldman, in r²SCAN+rVV10 without spin, by our plane-wave PAW DFT code. That relaxed the cell's atoms again at its volume, to 0.003 eV/Å, and found its force constants by perturbation theory, at 500 eV and Γ. They were interpolated to 4×4×4 wavevectors, with the long-ranged forces of the Born charges. A mode's diffusivity sums its couplings to the others by the heat flux, and we gave that sum's delta function a Gaussian's standard deviation of 1.4 meV, which is four spacings of the lower half of the modes. The modes have Bose–Einstein statistics, and the structure is frozen at every temperature. Anharmonicity, the long free paths of sound waves, any electrons' heat and a film's interfaces are left out.", "known_error": "It usually reads low, and it failed its check on films. For about 55 bulk oxide glasses at room temperature, it gave a median 0.8 of the measured value, and 0.65 to 1.1 for eight in ten. About a quarter of those were measured as diffusivities, which we multiplied by our own heat capacities. For 19 oxide and nitride films the median was 0.8 too, but that range was 0.5 to 1.6, and it predicted the changes between one laboratory's films no better than assuming none. In–Zn and In–Ga–Zn oxides read 0.45 to 0.75, and no oxide of Hf or Zr could be checked. Other temperatures are nearly unchecked, and the cold values can be much lower still, as Si₃N₄'s was at 100 K.", "at_300_k_w_per_m_k": 0.723, "along_x_y_and_z_at_300_k_w_per_m_k": [0.81, 0.638, 0.719], "by_temperature_w_per_m_k": {"100 K": 0.393, "150 K": 0.526, "200 K": 0.614, "250 K": 0.676, "300 K": 0.723, "400 K": 0.786, "500 K": 0.826, "600 K": 0.852}}, "dielectric_response": {"method": "Perturbation theory in r²SCAN+rVV10 by our DFT code, on a shifted 2×2×2 mesh, with the ions' part from the harmonic modes at Γ. One soft mode can dominate that part in a cell.", "known_error": "These weren't themselves checked against measurements. In 356 oxide cells both constants were a median 2% above those of a method in VASP, whose static constant erred by about 25% against measured oxides. That one was 1.6 to 1.8 times too high for five of nine films with much La or Zr, and only 0.4 to 0.6 of the four highest measured constants, those of Nb₂O₅, SrTa₂O₆, LaLuO₃ and a bismuth borate.", "electronic_dielectric_constant": 2.35, "static_dielectric_constant": 5.07, "mean_born_charges_e": {"Ge": 3.22, "O": -1.66, "Si": 3.21, "Sr": 2.42}}, "run_times": ["r²SCAN+rVV10 relaxation, perturbation theory with a field and Allen–Feldman sums in our DFT code (101 atoms): 583 s on 16 vCPUs (AMD EPYC)."]}